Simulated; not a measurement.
{"formula": "AgMnF4", "space_group": "P2_1/c", "property": "band gap", "method": {"name": "HSE06, without phonons or spin–orbit coupling", "program": "dft", "known_error": "In our tests on 44 magnetic insulators of 3d metals, HSE06 missed the measured gap, mostly an edge of absorption, by 0.7 eV on average, and was usually too wide."}, "notes": ["The least direct gap is taken within one spin.", "HSE06's band edges were sought on its k-mesh, at points where the ground state's bands lie at or near their edges, and where its own levels pointed to a narrower gap. So a place that symmetry doesn't fix is usually taken from those bands, and is only rough.", "Excitations within a partly filled d shell can absorb light far below this gap.", "Coordinates of k are in the reciprocal axes of the conventional cell.", "The remaining notes are on the crystal's structure and ground state.", "r²SCAN+U can choose the wrong magnetic order, or give one to a crystal that really has none."], "caution": "The crystal's structure or ground state is in some doubt; see the notes after the results.", "structure": {"cell": {"a": 5.61, "b": 5.257, "c": 5.319, "beta": 95.07}, "sites": [["Ag", "2a", 0, 0, 0], ["Mn", "2d", 0.5, 0, 0.5], ["F", "4e", 0.2012, 0.1307, 0.4064], ["F", "4e", 0.3809, 0.8303, 0.7744]], "relaxed_in": "r²SCAN+U (U = 1.7 eV on Mn)", "starting_structure": "a calculated one, made by putting other elements into a structure from the Materials Project or the Crystallography Open Database and relaxing it with the learned potential PET-OMat"}, "values": {"band_gap_eV": 2.92, "gap_type": "indirect", "valence_top_at": "Γ", "conduction_bottom_at": "near k = (0.33, 0, −0.33)", "least_direct_gap_eV": 3.04, "least_direct_gap_at": "near k = (0.31, 0, −0.26)", "sizes_of_the_largest_moments_within_atomic_spheres_μB": {"Mn": 3.3}}, "ground_state": {"method": "r²SCAN+U", "program": "dft", "energy_above_hull_meV_per_atom": 0, "band_gap_eV": 1.24, "magnetic_order": "ferromagnetic", "kind_of_order_is_decided_in_this_method": false}, "notes_on_the_results": {"notes": ["Both edges belong to the majority spin.", "The remaining notes are on the crystal's structure and ground state.", "The crystal's relaxation moved far from the starting structure.", "The magnetic order is undecided, since the lowest states are too close to rank with confidence.", "The gap depends on the order: in r²SCAN+U and on the same k-points, another state, with opposed spins and no net moment, has a gap that is 0.19 eV wider."]}, "run_times": {"this_property": ["HSE06 single point with band energies (12 atoms, 54 k-points, bands at 8 k-points, spin-polarised): 34 s on 16 vCPUs (AMD EPYC)."]}}